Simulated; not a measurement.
{"formula": "KBi4F13", "space_group": "I-4", "property": "point defect", "of": {"defect": "S on F's site", "site": ["F", "8g", 0.118, 0.7664, 0.2759]}, "method": {"name": "r²SCAN supercell at one k-point, searched from several starting structures in PBEsol, relaxed in VASP, given its energies by single points in our DFT code, corrected for its size, and set against HSE06's band edges", "program": "VASP 6.6.1 for the supercells' structures, with our DFT code for their energies, our DFT code for the band edges and the permittivity, and pydefect 0.10.1 for the correction", "known_error": "Twenty-four acceptors' levels were 0.26 eV from measured ones on average, and mostly too deep; formation energies were 0.5 eV off for Schottky and Frenkel pairs, nearly all in halides, and a like calculation of neutral oxygen vacancies was 0.8 eV off. All those tests but the oxygen vacancies' had VASP's energies for the supercells, and not our DFT code's. The cells weren't relaxed again in our DFT code, which would usually change the energies only slightly. A capture's relaxation and emission peak are more sensitive to that."}, "notes": ["No charge more positive than +3 was calculated, though it may reach one, so a level may be missing, and the formation energy too high. Only the nearest neighbours are listed, so longer bonds may be left out. In such a compound of Bi, HSE06's gap may be too wide as well as too narrow, and the levels' depths err with it. The edges' error also passes into the formation energies of charged states, and of those with a shallow or localised carrier.", "The remaining notes are on the crystal's structure and ground state.", "Without spin–orbit coupling, the gap in r²SCAN of a compound of Pb, Bi or Po can be far wider than the real one, as it is in PbTe and Bi₂Te₃.", "With spin–orbit coupling a gap in r²SCAN is usually too narrow, so it needn't be nearer the real one than the gap without."], "values": {"host_band_gap_eV": 6.61, "stable_charges": [3, -1], "further_charges_may_be_stable": true, "transition_levels": [{"charges": "+3/-1", "above_valence_band_eV": 2.71, "below_conduction_band_eV": 3.9}], "formation_energy_with_fermi_level_at_valence_band_top_eV": {"+3": null, "+2": -2.58, "+1": null, "0": 2.35, "-1": 4.92}, "formation_energy_with_fermi_level_in_mid_gap_eV": 1.62, "growth_for_these_energies": {"favours_the_defect": "most", "chemical_potentials_from_elements_at_0_K_eV": {"S": 0.0, "F": -3.15}, "in_equilibrium_with": ["elemental S", "solid Bi₂S₃ from the Materials Project", "solid KBiF₄ (structure by analogy)"]}, "capture_of_a_carrier": {"charge_before": 0, "captures": "electron", "zero_phonon_line_eV": 4.03, "relaxation_energy_eV": 1.31, "mean_phonon_energy_meV": 35, "huang_rhys_factor": null, "classical_barrier_to_nonradiative_capture_eV": null, "emission_peak_if_radiative_eV": 2.72, "emission_width_at_300_K_eV": 0.66}}, "structure": {"cell": {"a": 9.131, "c": 6.227}, "sites": [["K", "2a", 0, 0, 0], ["Bi", "8g", 0.0552, 0.2998, 0.5072], ["F", "2c", 0, 0.5, 0.25], ["F", "8g", 0.0636, 0.3579, 0.893], ["F", "8g", 0.0879, 0.8561, 0.6723], ["F", "8g", 0.118, 0.7664, 0.2759]], "relaxed_in": "r²SCAN", "starting_structure": "a guess, made by putting other elements into another crystal's structure, and relaxing or resizing it with learned potentials"}, "ground_state": {"method": "r²SCAN", "program": "our DFT code", "energy_above_hull_meV_per_atom": 0, "magnetic_order": "none"}, "notes_on_the_results": {"notes": ["Charges from +3 to −1 were calculated, in a supercell of 72 atoms whose images lie 11.1 Å apart. There, at one mean-value k-point, away from Γ, VASP relaxed 19 defect structures with PBEsol, and then, with r²SCAN, the best at each charge that the defect held. A relaxation stops, often at its first step in the second functional, once it is predicted to gain under 4 meV more in the first or 8 meV in the second, and that gain is counted. One that runs out of steps may have up to 50 meV left. The size correction (after Kumagai and Oba) uses a static permittivity of 19 to 31 by axis. Of three sites it is on the one that is lowest at a charge of −1, by 0.06 and 0.27 eV in PBEsol. Its other charges were started only there, and on another site its levels may differ. Of the four sites that F has, only three were calculated.", "Aligned by the mean electrostatic potential, HSE06's valence-band top lies 0.66 eV below r²SCAN's, and its conduction-band bottom 0.25 eV above r²SCAN's, whose gap is 5.69 eV with the supercell's settings. These values leave out spin–orbit coupling, which narrows the ground state's gap by 0.80 eV. Unless it is said below, a deep level stays put while those edges move, so its depth changes by that edge's shift.", "The formation energies and levels are from single points in our DFT code with r²SCAN, at the same k-point, on the structures that VASP relaxed: the perfect cell's and the defect's at charges of +3, +2, +1, 0 and −1. The elements' energies are our DFT code's too, as the chemical potentials are. The structures, the spins, the orbitals that decide which states count and the relaxation that follows a capture are VASP's. So are r²SCAN's own gap and band edges above, and the energy by which the perfect crystal traps a carrier, which therefore compares only roughly with the energies here.", "The level (+3/−1) takes more than one electron at once, but a charge between may be stable, so a negative U isn't shown.", "At a charge of −1, it has 3 Bi at 2.56 to 2.65 Å, 8 F at 2.80 to 3.10 Å and 1 K at 3.07 Å, where F had 3 Bi at 2.22 to 2.72 Å, 8 F at 2.62 to 3.12 Å and 1 K at 2.94 Å, and lies 0.3 Å off the site. At a charge of +3, it has 3 F at 1.62 to 1.89 Å, where F had 3 Bi at 2.22 to 2.72 Å, 2 F at 2.62 to 2.67 Å and 1 K at 2.94 Å (of which 1 K is now 3.86 Å away and 3 Bi are now 2.72 to 3.49 Å away), and lies 1.2 Å off the site, and one Bi atom has moved 1.5 Å away from the defect's site.", "At a charge of +1 it or the atoms near it can rearrange, but the best such structure that was found didn't come out stable: it has 2 F at 1.83 to 2.15 Å, where F had 3 Bi at 2.22 to 2.72 Å, 2 F at 2.62 to 2.67 Å and 1 K at 2.94 Å (of which 1 K is now 3.67 Å away and 3 Bi are now 2.53 to 3.28 Å away), and lies 1.0 Å off the site, and one Bi atom has moved 1.1 Å away from the defect's site.", "At a charge of 0 the defect can capture an electron from the conduction-band bottom, which frees 4.03 eV. The atoms then move, by 5.7 amu^½ Å in mass-weighted distance, and give 1.31 eV to phonons, so the emission peaks at 2.72 eV. Of that relaxation, 0.56 eV is the correction for the cell's size, mostly for the ions' polarisation beyond it. The motion and its forces are only those within the cell. By the forces that set off that motion, the phonons' mean energy is 35 meV. That makes the band 0.50 eV wide at half its height in the cold, and 0.66 eV at 300 K. The classical barrier to capture and the Huang–Rhys factor are too sensitive to the small forces that were left on the initial structure to be given. Any error in HSE06's gap passes into these energies. This capture is at the level (0/−1), 2.57 eV above the valence-band top and 4.03 eV below the conduction-band bottom. That isn't among the levels above, since the state at a charge of 0 misses being stable by 0.13 eV where it comes nearest. In that state, with one unpaired electron and 76% of the atoms' spin on one S, it has 3 Bi at 2.67 to 2.82 Å, 8 F at 2.83 to 3.12 Å and 1 K at 3.11 Å, where F had 3 Bi at 2.22 to 2.72 Å, 8 F at 2.62 to 3.12 Å and 1 K at 2.94 Å. Stiff modes rule the phonons' mean energy, so a Huang–Rhys factor made from it would be a lower bound. The electron is taken from its band's edge, though by this method it first traps itself in this crystal, by 1.45 eV, which would lower the zero-phonon line by as much. In our tests in GaN, this method's emission peaks were 0.15 to 0.9 eV too low.", "F₂ is taken as no richer than at 1000 K and 1 bar, and all else is at 0 K. With the Fermi level near enough to the valence-band top, or less than 1.68 eV below the conduction-band bottom, its energy is below zero, so it would form until it had pushed the Fermi level back.", "With two or more holes, this defect may have a lower structure than the search found, since the atoms around it can then bond or move in more ways than were tried. So the values that this is likeliest to change aren't given, and the others are for the structures that were found."]}, "run_times": {"this_property": ["Our DFT code, HSE06 single point with band energies (18 atoms, 3×3×3 k-mesh, bands at 3 k-points): 64 s on 16 vCPUs (Intel Xeon).", "Our DFT code, r²SCAN single point with band energies (18 atoms, 5×5×5 k-mesh, bands at 4 k-points): 26 s on 4 vCPUs (Intel Xeon).", "Our DFT code, r²SCAN DFPT Γ-point phonons, permittivity and Born charges with their ground state (18 atoms, 32 k-points, further k-points of its own for the field's response): 33 s on 16 vCPUs (AMD EPYC).", "pydefect, finite-size charge corrections, 22 runs: 2 to 4 s each on 4 vCPUs, summing to 53 s.", "Our DFT code, r²SCAN single point, 6 runs (72 atoms, 1 k-point): from 22 s (charged cell) to 64 s (spin-polarised) on 4 vCPUs (Intel Xeon), summing to 3.5 min.", "Its runs, timed or not, include those on the perfect crystal, and any on an element, but not those behind its hull of competing phases."]}}